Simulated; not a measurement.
{"subject": "BP with Sn on 1.56% of the B sites (6.7×10²⁰ cm⁻³)", "series": ["Dopants on 1.56% of the B sites of BP (6.7×10²⁰ cm⁻³)", "Sn on B in BP"], "host": {"name": "BP", "space_group": "F-43m", "conventional_vectors_ang": {"a": [4.536, 0.0, 0.0], "b": [0.0, 4.536, 0.0], "c": [0.0, 0.0, 4.536]}, "about": "Its lattice was relaxed beforehand in our DFT code, with r²SCAN.", "conduction_edge_at": "0.82 of the way from Γ to X", "valence_edge_at": "Γ"}, "cell": {"about": "One neutral dopant in a periodic cell with the undoped lattice, so the dopants form an ordered array, all of them substitutional, with no pairs, clusters or compensating defects. It doesn't show whether so much can be dissolved, or how much of it would be active in a real sample. In particular, one neutral dopant can't form a negative DX centre by taking another's electron.", "formula": "B63P64Sn", "nearest_dopants_apart_ang": 12.8, "vectors_ang": [[0.0, 9.072, 9.072], [9.072, 0.0, 9.072], [9.072, 9.072, 0.0]]}, "structure": {"method": "r²SCAN in VASP 6.6.1 (our patched build), on a k-mesh of 3×3×3, through Γ, with our own optimiser. PBEsol first relaxed 6 starts with no symmetry in a cell of 64 atoms: the dopant on its site, with its neighbours moved out or in, with a bond broken in either of two ways, and shaken. r²SCAN then relaxed the lowest few there, each with the symmetry that it nearly had, and the best once more with no symmetry and a bond stretched. The lowest, and up to three others that might be lower at this concentration, were then relaxed in this cell. A form with less symmetry is taken only if it's lower by about 0.03 eV. In r²SCAN, a dopant whose valence differs from the replaced atom's began with a moment, and unless one is given lost it, or was lower without it. A hybrid's own relaxation, which wasn't run, might trap a carrier that this leaves free.", "site": "B site, beside 4 P", "point_group": "-43m", "keeps_the_site's_symmetry": true, "dopant's_move_ang": 0.0, "bonds_ang": ["P 2.321", "P 2.321", "P 2.321", "P 2.321"], "the_replaced_atom's_bonds_ang": ["P 1.964", "P 1.964", "P 1.964", "P 1.964"], "atoms_near_the_dopant_ang": ["Sn 0.000 0.000 0.000", "P 1.340 -1.340 -1.340", "P -1.340 -1.340 1.340", "P 1.340 1.340 1.340", "P -1.340 1.340 -1.340", "B 2.324 2.324 -0.002", "B -2.324 -2.324 -0.002", "B 2.324 -0.002 2.324", "B 0.002 -2.324 2.324", "B -2.324 -0.002 -2.324", "B 0.002 2.324 -2.324", "B -0.002 2.324 2.324", "B -2.324 0.002 2.324", "B -2.324 2.324 0.002", "B -0.002 -2.324 -2.324", "B 2.324 0.002 -2.324", "B 2.324 -2.324 0.002", "P -1.133 1.133 3.414", "P -3.414 1.133 1.133", "P -1.133 3.414 1.133", "P -1.133 -3.414 -1.133", "P 3.414 1.133 -1.133", "P 1.133 -3.414 1.133", "P 3.414 -1.133 1.133", "P -1.133 -1.133 -3.414", "P 1.133 1.133 -3.414", "P 1.133 -1.133 3.414", "P -3.414 -1.133 -1.133", "P 1.133 3.414 -1.133"]}, "lattice_strain": {"method": "r²SCAN in VASP 6.6.1 (our patched build): the doped cell's stress, less the undoped cell's and corrected for the plane waves' cutoff and the forces left on its atoms, over the host's stiffness. This is the strain that would free the cell, to first order, averaged over the dopant's orientations. It includes the free carriers' own effect. The bands below are at the undoped lattice, and the gap's further change is the undoped host's under this strain, in r²SCAN.", "known_error": "Against measured lattices, for 17 dopants in Si, Ge, diamond, GaAs, GaSb and two oxides, the median error in the strain over the dopants' density was 0.25 Å³, or 9%, with every sign right, which passed our check. In those oxides, Nb's in SrTiO₃ was 1% too large, and Sn's in In₂O₃ 37% too small. It has no layered host.", "mean_linear_strain_percent": 0.487, "linear_strain_over_the_dopants'_density_ang3": 7.27, "gap's_further_change_eV": 0.02}, "bands": {"method": "Each method is a self-consistent run in VASP 6.6.1 (our patched build) on the structure above, with a Gaussian smearing of 0.08 eV and no spin–orbit coupling. Our own script unfolds its orbitals by projecting them on the host's Bloch states. A doped cell's band edge is where most of the weight of the host's edge state has gone, so the dopant's own states may lie in the gap beyond it. Where the dopant splits degenerate states, an edge or valley is the mean of those that fold onto one k-point of the cell. Changes are from the same cell with no dopant, and an edge's own shift is against the mean potential at the cores of the host's atoms beyond the dopant's neighbours. A share on an atom is that of the weight within all the atoms' spheres. Carriers count as free where over half of their orbital (or 35%, if that gives a whole number of them) lies on the host's few states nearest the edge, or nearly all on its nearest dozen, and the edge itself holds some. Two filled orbitals that share one such state evenly count as one. The plane waves reach 330 eV, with the PAW files B_GW, P_GW and Sn_d. The undoped host's Fermi surface for that many carriers comes from fine k-meshes of its primitive cell, in the same method, at 0 K, and gives the rigid bands' values. The unfolded band's shift and slope at 2 pairs of k-points then give the values with the dopant, and those with the same carriers in a uniform background in its place. Those points lie away from the array's Bragg planes, on HSE06's surface for the nearest of 0.5, 1, 2 or 3 carriers in the cell. An ordered array also slows an orbital just by mixing in the host's states that it folds nearby, as a random alloy wouldn't. So the slope is divided by that which the same mixture of up to 14 of the nearest would have in the rigid bands. The Fermi level and the edges keep the array's repulsion between those states, except among nearly level ones, whose mean is taken. The optical mass is ne²/ε₀ωp², with ωp unscreened, so a measured plasma edge lies lower by about √ε∞. It has no enhancement by phonons. None of these functionals has the carriers' dynamical screening, which narrows a real doped crystal's gap, and only the hybrid has part of their exchange. The array folds host states near the conduction edge onto each other, and the dopant's self-consistent potential mixes them. The scattering potential is the root-mean-square matrix element between those that first become nearly level, about 0.04 eV from the edge and 0.69 Å⁻¹ apart, times the cell's volume. Where a second band is nearly level at the same wavevector, the mean includes the element with it too, which may be zero by symmetry. In the Born approximation the rate of scattering between them goes as its square. It isn't a mobility, and says nothing of scattering between other states. It's left out where the dopant mixes them strongly with further levels.", "known_error": "The masses missed our check against measured plasma energies: for 10 pairs of host and dopant, HSE06's median error was 32%, and the meta-GGAs' 19 to 34%. In HSE06, Mo in In₂O₃ got no mass, and counts as a miss. P in Ge was within 1%, Sn in In₂O₃ about 10% too light, C in GaAs 45% too heavy, and Nb in SrTiO₃ 65% too light. Two labs' masses for Al in ZnO themselves differ by a factor of 1.8. The rise of the absorption edge, or of the Fermi level over the valence edge, missed our check: for 10 donors in oxides and GaN, HSE06's was always above the measured one, by a median of 0.24 eV, or 82%, and the meta-GGAs' by 0.23 to 0.29 eV. It had the right order in 39 of the 41 pairs of one lab's samples that differ by over 0.05 eV. The gap's narrowing by carriers missed our check: for Si in β-Ga₂O₃ and Zn in GaAs, HSE06 gave only about 12% of that inferred from measurements, and the meta-GGAs about 5%. In our tests on F in ZnO and Al in Si, a cutoff of 620 eV with finer grids moved the meta-GGAs' change of gap, Fermi level and mass by at most 1%. For Al in 54 atoms of Si, a finer k-mesh moved HSE06's by 3%, 1% and under 1%. The array's shape matters. For 147 dopants in two shapes of cell, scaled to one concentration, r²SCAN's change of gap differed by a median of 0.012 eV (28% of it), and for one in ten by over 0.04 eV, or more than its own size. Between two shapes of cell, for 120 donors and acceptors in r²SCAN, the dopant's effect on the Fermi level differed by a median of 0.006 eV (2% of its depth), and for one in ten by over 0.04 eV (9%). Its effect on the mass differed by under 4% of the mass for nine in ten.", "HSE06, a screened hybrid": {"k_mesh": "2×2×2, through Γ", "spin": "It was run without spin.", "outcome": "Each dopant gives 1 free electron to the host's conduction band, or 6.7×10²⁰ cm⁻³.", "undoped_gap_eV": 1.963, "gap_change_eV": -0.096, "conduction_edge": {"shift_eV": -0.084, "weight_kept_percent": 97, "on_the_dopant_percent": 3.1}, "valence_edge": {"shift_eV": 0.011, "weight_kept_percent": 97, "on_the_dopant_percent": 1.9}, "free_electrons": {"with_the_dopant": {"fermi_level_above_the_conduction_edge_eV": 0.178, "fermi_level_above_the_valence_edge_eV": 2.046, "optical_mass_in_electron_masses": 0.367, "unscreened_plasma_energy_eV": 1.59}, "undoped_in_a_uniform_background": {"gap_change_eV": -0.021, "fermi_level_above_the_conduction_edge_eV": 0.201, "optical_mass_in_electron_masses": 0.366, "unscreened_plasma_energy_eV": 1.59}, "undoped_with_rigid_bands": {"fermi_level_above_the_conduction_edge_eV": 0.2, "optical_mass_in_electron_masses": 0.368, "unscreened_plasma_energy_eV": 1.58, "states_at_the_fermi_level_per_eV_cm3": 5.2e+21}}, "band_at_the_fermi_surface": {"slope_over_the_undoped_band's": 1.0, "at_each_pair_of_k_points": [1.0, 1.0], "with_only_the_seven_nearest_put_down_to_the_array": 1.0, "with_the_array's_own_slowing": 0.89, "weight_kept_percent": 87, "on_the_dopant_percent": 4.5, "mostly_in_its_shell": "s", "on_the_replaced_atom_when_undoped_percent": 0.6}, "scattering_potential_for_electrons_eV_ang3": 8.0}, "r²SCAN, a meta-GGA": {"k_mesh": "6×6×6, through Γ", "spin": "It was run without spin.", "outcome": "Each dopant gives 1 free electron to the host's conduction band, or 6.7×10²⁰ cm⁻³.", "undoped_gap_eV": 1.411, "gap_change_eV": -0.074, "conduction_edge": {"shift_eV": -0.063, "weight_kept_percent": 97, "on_the_dopant_percent": 2.8}, "valence_edge": {"shift_eV": 0.01, "weight_kept_percent": 97, "on_the_dopant_percent": 1.8}, "free_electrons": {"with_the_dopant": {"fermi_level_above_the_conduction_edge_eV": 0.174, "fermi_level_above_the_valence_edge_eV": 1.511, "optical_mass_in_electron_masses": 0.376, "unscreened_plasma_energy_eV": 1.57}, "undoped_in_a_uniform_background": {"gap_change_eV": -0.005, "fermi_level_above_the_conduction_edge_eV": 0.193, "optical_mass_in_electron_masses": 0.374, "unscreened_plasma_energy_eV": 1.57}, "undoped_with_rigid_bands": {"fermi_level_above_the_conduction_edge_eV": 0.193, "optical_mass_in_electron_masses": 0.374, "unscreened_plasma_energy_eV": 1.57, "states_at_the_fermi_level_per_eV_cm3": 5.2e+21}, "rigid_bands'_change_with_spin_orbit_coupling": {"fermi_level's_depth_eV": 0.0, "optical_mass_percent": 0}}, "band_at_the_fermi_surface": {"slope_over_the_undoped_band's": 0.99, "at_each_pair_of_k_points": [0.99, 0.99], "with_only_the_seven_nearest_put_down_to_the_array": 0.99, "with_the_array's_own_slowing": 0.9, "weight_kept_percent": 88, "on_the_dopant_percent": 4.0, "mostly_in_its_shell": "s", "on_the_replaced_atom_when_undoped_percent": 0.6}, "scattering_potential_for_electrons_eV_ang3": 5.0}, "TASK, a meta-GGA made for band gaps": {"k_mesh": "6×6×6, through Γ", "spin": "It was run without spin.", "outcome": "Each dopant gives 1 free electron to the host's conduction band, or 6.7×10²⁰ cm⁻³.", "undoped_gap_eV": 1.479, "gap_change_eV": -0.084, "conduction_edge": {"shift_eV": -0.07, "weight_kept_percent": 97, "on_the_dopant_percent": 2.8}, "valence_edge": {"shift_eV": 0.014, "weight_kept_percent": 97, "on_the_dopant_percent": 1.7}, "free_electrons": {"with_the_dopant": {"fermi_level_above_the_conduction_edge_eV": 0.172, "fermi_level_above_the_valence_edge_eV": 1.567, "optical_mass_in_electron_masses": 0.349, "unscreened_plasma_energy_eV": 1.63}, "undoped_in_a_uniform_background": {"gap_change_eV": -0.01, "fermi_level_above_the_conduction_edge_eV": 0.199, "optical_mass_in_electron_masses": 0.35, "unscreened_plasma_energy_eV": 1.62}, "undoped_with_rigid_bands": {"fermi_level_above_the_conduction_edge_eV": 0.199, "optical_mass_in_electron_masses": 0.35, "unscreened_plasma_energy_eV": 1.62, "states_at_the_fermi_level_per_eV_cm3": 4.9e+21}}, "band_at_the_fermi_surface": {"slope_over_the_undoped_band's": 1.0, "at_each_pair_of_k_points": [1.01, 1.0], "with_only_the_seven_nearest_put_down_to_the_array": 1.0, "with_the_array's_own_slowing": 0.87, "weight_kept_percent": 84, "on_the_dopant_percent": 4.2, "mostly_in_its_shell": "s", "on_the_replaced_atom_when_undoped_percent": 0.6}, "scattering_potential_for_electrons_eV_ang3": 3.0}, "LAK, a meta-GGA made for gaps and bonding": {"k_mesh": "6×6×6, through Γ", "spin": "It was run without spin.", "outcome": "Each dopant gives 1 free electron to the host's conduction band, or 6.7×10²⁰ cm⁻³.", "undoped_gap_eV": 1.768, "gap_change_eV": -0.085, "conduction_edge": {"shift_eV": -0.067, "weight_kept_percent": 97, "on_the_dopant_percent": 3.0}, "valence_edge": {"shift_eV": 0.017, "weight_kept_percent": 96, "on_the_dopant_percent": 2.0}, "free_electrons": {"with_the_dopant": {"fermi_level_above_the_conduction_edge_eV": 0.165, "fermi_level_above_the_valence_edge_eV": 1.849, "optical_mass_in_electron_masses": 0.377, "unscreened_plasma_energy_eV": 1.57}, "undoped_in_a_uniform_background": {"gap_change_eV": -0.005, "fermi_level_above_the_conduction_edge_eV": 0.188, "optical_mass_in_electron_masses": 0.375, "unscreened_plasma_energy_eV": 1.57}, "undoped_with_rigid_bands": {"fermi_level_above_the_conduction_edge_eV": 0.188, "optical_mass_in_electron_masses": 0.376, "unscreened_plasma_energy_eV": 1.57, "states_at_the_fermi_level_per_eV_cm3": 5.4e+21}}, "band_at_the_fermi_surface": {"slope_over_the_undoped_band's": 1.0, "at_each_pair_of_k_points": [1.0, 1.0], "with_only_the_seven_nearest_put_down_to_the_array": 0.99, "with_the_array's_own_slowing": 0.88, "weight_kept_percent": 86, "on_the_dopant_percent": 4.3, "mostly_in_its_shell": "s", "on_the_replaced_atom_when_undoped_percent": 0.6}, "scattering_potential_for_electrons_eV_ang3": 3.0}, "agreement": "The methods agree on the number of free carriers. At the undoped lattice the gap narrows in HSE06, r²SCAN, TASK and LAK. Against the rigid bands', the optical mass changes by no more than 8% in HSE06, r²SCAN, TASK and LAK."}, "run_times": ["PBEsol relaxation of a doped cell in VASP, 6 runs (64 atoms): 102 to 303 s each on 8 vCPUs (AMD EPYC, Intel Xeon).", "r²SCAN relaxation of a doped cell in VASP, 2 runs (64 to 128 atoms): 192 to 485 s each on 16 vCPUs (AMD EPYC, Intel Xeon).", "r²SCAN relaxation of a doped cell in VASP (64 atoms): 400 s on 32 vCPUs (AMD EPYC).", "r²SCAN bands of the doped cell in VASP (128 atoms): 1,195 s on 32 vCPUs (AMD EPYC).", "r²SCAN stress of the doped cell in VASP (128 atoms): 2,642 s on 32 vCPUs (Intel Xeon).", "r²SCAN stress of the undoped cell in VASP (128 atoms): 1,721 s on 32 vCPUs (AMD EPYC).", "r²SCAN bands of the undoped cell in VASP (128 atoms): 1,613 s on 32 vCPUs (AMD EPYC).", "r²SCAN bands of the undoped cell with carriers in a uniform background in VASP (128 atoms): 2,878 s on 32 vCPUs (Intel Xeon).", "TASK bands of the doped cell in VASP (128 atoms): 1,258 s on 32 vCPUs (AMD EPYC).", "TASK bands of the undoped cell in VASP (128 atoms): 933 s on 32 vCPUs (Intel Xeon).", "TASK bands of the undoped cell with carriers in a uniform background in VASP (128 atoms): 827 s on 32 vCPUs (Intel Xeon).", "LAK bands of the doped cell in VASP (128 atoms): 1,164 s on 32 vCPUs (AMD EPYC).", "LAK bands of the undoped cell in VASP (128 atoms): 887 s on 32 vCPUs (Intel Xeon).", "LAK bands of the undoped cell with carriers in a uniform background in VASP (128 atoms): 660 s on 32 vCPUs (AMD EPYC).", "HSE06 bands of the doped cell in VASP (128 atoms): 4,293 s on 32 vCPUs (Intel Xeon).", "HSE06 bands of the undoped cell in VASP (128 atoms): 8,544 s on 32 vCPUs (AMD EPYC).", "HSE06 bands of the undoped cell with carriers in a uniform background in VASP (128 atoms): 6,929 s on 32 vCPUs (Intel Xeon)."]}